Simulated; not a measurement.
{"formula": "Sr2MgCu2", "space_group": "P4/mbm", "property": "relaxed structure and formation energy", "method": {"name": "r²SCAN", "program": "dft", "known_error": "On alloys and other crystals with few anions or none in our tests, it missed measured formation enthalpies by 0.05 eV per atom and volumes by 1.5% on average. Its competing phases and elements may have used any of our builds. Put on one zero, their energies agreed within 0.13 meV per atom in nine of ten, but about one magnetic run in fifty ended in another state."}, "notes": ["A learned potential took the relaxation's first steps, and DFT finished it. No distortion of lower symmetry was looked for, except any that an order of spins or orbitals brings, so the crystal may be unstable against one.", "The hull is built from a list of measured and predicted phases of these elements, in the same method. Most of those were relaxed by a learned potential and then loosely by DFT, which in a few left the potential's cell as it was.", "In our tests the cohesive energies of 22 transition metals missed by 0.4 eV per atom on average, and a compound carries its elements' errors in proportion.", "The states at the Fermi level are averaged over about 0.1 eV.", "The formation energy is relative to fcc Sr (ferromagnetic in r²SCAN, unlike the real metal; the moments lower that metal by about 8 meV per Sr atom), hcp Mg and fcc Cu."], "values": {"formation_energy_eV_per_atom": -0.011, "energy_above_hull_meV_per_atom": 80, "cohesive_energy_eV_per_atom": 2.63, "band_gap_eV": 0.0, "states_at_fermi_level_per_eV_per_atom": 0.62, "unenhanced_sommerfeld_coefficient_mJ_per_K2_per_mol_of_atoms": 1.47, "density_g_per_cm3": 4.02, "volume_Å3_per_atom": 26.96, "magnetic_order": "none", "dimensions_of_bonding": 3, "is_polar": false, "nearest_neighbours_Å": {"Cu–Cu": 2.45, "Sr–Cu": 3.19, "Mg–Cu": 3.2}, "neighbours": {"Sr": "6 Cu (2 at 3.19 and 4 at 3.20 Å) and 4 Mg at 3.62 Å", "Mg": "4 Cu at 3.20 Å and 8 Sr at 3.62 Å [distorted cuboctahedron]", "Cu": "1 Cu at 2.45 Å, 6 Sr (2 at 3.19 and 4 at 3.20 Å) and 2 Mg at 3.20 Å"}, "lowest_mixture_of_other_formulas": [{"formula": "SrCu", "space_group": "P6_3/mmc", "share_of_atoms": 0.64, "formation_energy_eV_per_atom": -0.076, "structure_is_from": "the Materials Project"}, {"formula": "SrMg2", "space_group": "P6_3/mmc", "share_of_atoms": 0.24, "formation_energy_eV_per_atom": -0.111, "structure_is_from": "the Materials Project"}, {"formula": "MgCu2", "space_group": "Fd-3m", "share_of_atoms": 0.12, "formation_energy_eV_per_atom": -0.126, "structure_is_from": "the Materials Project"}], "energy_above_that_mixture_meV_per_atom": 80}, "structure": {"cell": {"a": 7.886, "c": 4.335}, "sites": [["Sr", "4g", 0.18, 0.68, 0], ["Mg", "2b", 0, 0, 0.5], ["Cu", "4h", 0.3901, 0.8901, 0.5]], "relaxed_in": "r²SCAN", "before_relaxation": {"source": "a calculated one from the Alexandria database", "space_group": "P4/mbm", "cell": {"a": 7.898, "c": 4.364}, "sites": [["Sr", "4g", 0.1784, 0.6784, 0], ["Mg", "2b", 0, 0, 0.5], ["Cu", "4h", 0.3867, 0.8867, 0.5]]}}, "notes_on_the_results": {"notes": ["Another structure of this formula, one from Alexandria in space group Immm, lies 9 meV per atom below the crystal. That structure has a formation energy of −0.020 eV per atom and 26.6 Å³ per atom, and is listed with 5 atoms in its primitive cell. On its own mesh of k-points, that structure's gap is zero in r²SCAN.", "No lower state came from starting with parallel spins."]}, "run_times": {"relaxation_and_ground_state": ["The learned potential PET-MAD, first guess at the structure, which DFT may not use (10 atoms): 9 s on 4 vCPUs (AMD EPYC).", "r²SCAN single point, 5 runs (10 atoms): from 13 s (128 k-points, light settings) to 32 s (128 k-points, spin-polarised, light settings) on 4 vCPUs (Intel Xeon), summing to 2.1 min.", "r²SCAN relaxation (10 atoms, 160 k-points, 4 steps): 9 s on 16 vCPUs (Intel Xeon).", "r²SCAN single point with band energies (10 atoms, 160 k-points, bands at 90 k-points): 9 s on 16 vCPUs (Intel Xeon).", "Together these used 14 vCPU-minutes."]}}